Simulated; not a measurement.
{"formula": "Au14ZnIn", "space_group": "P4/mmm", "property": "electric field gradients and quadrupole couplings", "method": {"name": "r²SCAN", "program": "dft", "known_error": "In our tests on 74 crystals, 83 quadrupole couplings of various elements lay typically 10% from the measured ones, and within 25% four times in five, though small ones can be far off."}, "notes": ["Spin–orbit coupling is left out, which can move the gradients at and beside Au and In. In our tests it moved some heavy elements' by next to nothing, and Bi's in Bi₂Se₃ by over half."], "caution": "Some of these results are doubtful; see the notes after them.", "structure": {"cell": {"a": 5.837, "c": 8.234}, "sites": [["Au", "1a", 0, 0, 0], ["Au", "1c", 0.5, 0.5, 0], ["Au", "2e", 0, 0.5, 0.5], ["Au", "2f", 0, 0.5, 0], ["Au", "8r", 0.2465, 0.2465, 0.2534], ["Zn", "1b", 0, 0, 0.5], ["In", "1d", 0.5, 0.5, 0.5]], "relaxed_in": "r²SCAN", "starting_structure": "a calculated one from the Alexandria database"}, "values": {"sites": null}, "ground_state": {"method": "r²SCAN", "program": "dft", "energy_above_hull_meV_per_atom": 11, "magnetic_order": "none"}, "notes_on_the_results": {"notes": ["The gradients are for atoms at rest. Vzz is the tensor's principal value of largest size, in 10²¹ V/m², and η its asymmetry. C_Q is the size of eQVzz/h, for ¹⁹⁷Au, which has spin 3/2 and Q = +547 mb (Stone, IAEA, INDC(NDS)-0833, 2021). A site's number counts its element's sites in the structure's order. None is given as a value, since a gradient at Au didn't settle.", "The gradient at Au1 didn't settle, since its Vzz of about +0.08 changes by 0.41 on a coarser mesh of k-points.", "At Au2, Vzz = +2.78 along c and η = 0.02, so ¹⁹⁷Au has C_Q = 36.8 MHz and its NQR line at 18.4 MHz. A coarser mesh of k-points changes it by 11%.", "At Au3, Vzz = −10.5 along c and η = 0.04, so ¹⁹⁷Au has C_Q = 138 MHz and its NQR line at 69.1 MHz.", "At Au4, Vzz = −0.91 at right angles to c (towards a neighbouring Au) and η = 0.71, so ¹⁹⁷Au has C_Q = 12.0 MHz and its NQR line at 6.48 MHz. A coarser mesh of k-points changes it by 13%.", "At Au5, Vzz = −5.28 at right angles to c and η = 0.28, so ¹⁹⁷Au has C_Q = 69.8 MHz and its NQR line at 35.4 MHz. A coarser mesh of k-points changes it by 12%.", "By Löwdin's projections, Au2's d orbitals hold 9.80 electrons, and dxy + dx²−y² − (dxz + dyz)/2 − dz² is 0.00, with z along the axis of Vzz; Au3's d orbitals hold 9.75 electrons, and dxy + dx²−y² − (dxz + dyz)/2 − dz² is −0.01, with z along the axis of Vzz; Au5's d orbitals hold 9.76 electrons, and dxy + dx²−y² − (dxz + dyz)/2 − dz² is −0.01, with z along the axis of Vzz. These counts move charge from anions to cations, so they compare only between sites with like neighbours, and to about 0.03 electron. A positive imbalance makes Vzz more positive, but uneven p orbitals, which aren't counted, often outweigh it.", "Vzz at other sites: Zn −0.81, In +0.11. Vzz at In is unsure, since it changes much with the k-points.", "At another element's site that isn't called unsure, a coarser mesh of k-points may change the gradient by up to a quarter, or by 0.04 × 10²¹ V/m² where it is small.", "The remaining notes are on the crystal's structure and ground state.", "The crystal's relaxation began in space group Amm2 with 16 atoms in the primitive cell, and ended within 0.03 Å of the higher symmetry of space group P4/mmm."]}, "run_times": {"this_property": ["r²SCAN single point with electric field gradients, 2 runs (16 atoms, 800 eV cutoff): 73 s (300 k-points) and 2.8 min (640 k-points) on 16 vCPUs (Intel Xeon).", "r²SCAN single point (16 atoms, 864 k-points): 2.1 min on 16 vCPUs (Intel Xeon).", "Together these used 98 vCPU-minutes."]}}